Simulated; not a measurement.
{"formula": "C15H14O7", "space_group": "P2_1", "property": "refractive index and optical absorption", "method": {"name": "r²SCAN+rVV10 by independent particles, moved to HSE06's gap, without excitons, local fields, phonons or spin–orbit coupling", "program": "dft", "known_error": "In our tests on three crystals of molecules or rare-gas atoms the refractive index was 6 to 9% too high, partly because their relaxed cells are denser than the measured ones."}, "notes": ["The onsets rest on HSE06's gap, which is too narrow in such crystals, and leave out excitons, which lower a real edge and so take back much of that error, or reverse it. In our two tests, that gap lay 0.3 and 0.4 eV above the measured edge of absorption.", "Coordinates of k are in the reciprocal axes of the conventional cell.", "The remaining notes are on the crystal's structure and ground state.", "In a crystal of molecules, the gap in r²SCAN+rVV10 was typically 35 to 45% narrower than by G₀W₀ in our tests."], "structure": {"cell": {"a": 9.043, "b": 6.422, "c": 11.394, "beta": 95.44}, "sites": [["C", "2a", 0.0008, -0.019, 0.0992], ["C", "2a", 0.0488, 0.2996, 0.5383], ["C", "2a", 0.0744, 0.3047, 0.1819], ["C", "2a", 0.1675, 0.7255, 0.3707], ["C", "2a", 0.2048, 0.4383, 0.2098], ["C", "2a", 0.2393, 0.5974, 0.2857], ["C", "2a", 0.3033, 0.1637, 0.7822], ["C", "2a", 0.3423, 0.9777, 0.7121], ["C", "2a", 0.3504, 0.9068, 0.9191], ["C", "2a", 0.3581, 0.4275, 0.1678], ["C", "2a", 0.3788, 0.8067, 0.8047], ["C", "2a", 0.3988, 0.607, 0.2603], ["C", "2a", 0.4583, 0.246, 0.2121], ["C", "2a", 0.4642, 0.27, 0.347], ["C", "2a", 0.4868, 0, 0.6503], ["H", "2a", -0.0222, 0.314, 0.4561], ["H", "2a", 0.0436, 0.4259, 0.8209], ["H", "2a", 0.0759, 0.4532, 0.5746], ["H", "2a", 0.0546, 0.8559, 0.0553], ["H", "2a", 0.0901, 0.5487, 0.9585], ["H", "2a", 0.1497, 0.2144, 0.5251], ["H", "2a", 0.2487, 0.94, 0.6482], ["H", "2a", 0.3079, 0.6699, 0.7928], ["H", "2a", 0.3578, 0.2415, 0.3817], ["H", "2a", 0.3627, 0.4663, 0.075], ["H", "2a", 0.4249, 0.0955, 0.1746], ["H", "2a", 0.4353, 0.7563, 0.228], ["H", "2a", 0.4521, 0.6692, 0.6071], ["H", "2a", 0.4702, 0.0741, 0.5643], ["O", "2a", 0.0243, 0.6804, 0.3769], ["O", "2a", 0.0518, 0.8403, 0.796], ["O", "2a", 0.1157, 0.1327, 0.1272], ["O", "2a", 0.2351, 0.86, 0.4289], ["O", "2a", 0.2737, 0.3374, 0.7494], ["O", "2a", 0.3099, 0.1146, 0.9006], ["O", "2a", 0.3573, 0.835, 0.0163]], "relaxed_in": "r²SCAN+rVV10", "starting_structure": "a measured one from the Crystallography Open Database"}, "values": {"refractive_index_at_long_wavelengths": 1.66, "electronic_permittivity": 2.74, "refractive_index_at_589_nm": 1.68, "refractive_index_at_589_nm_by_polarisation": {"nearly perpendicular to the bc plane": 1.66, "at 9° from c": 1.67, "along b": 1.72}, "birefringence_at_long_wavelengths": 0.049, "birefringence_at_589_nm": 0.057, "abbe_number": 33, "onset_of_direct_absorption_at_1_per_μm_eV": 4.45, "onset_above_band_gap_eV": 0.01, "onset_of_direct_absorption_at_10_per_μm_eV": 4.55, "direct_absorption_at_589_nm_per_μm": 0, "efficiency_of_an_ideal_solar_cell_0.5_μm_thick_by_direct_absorption_percent": 0.0}, "ground_state": {"method": "r²SCAN+rVV10", "program": "dft", "energy_above_hull_meV_per_atom": 265, "magnetic_order": "none"}, "notes_on_the_results": {"notes": ["Every transition is moved up by 1.09 eV, which makes the least direct gap 4.45 eV, as in HSE06. That is also its band gap, to within 0.02 eV.", "The transition across r²SCAN+rVV10's least direct gap, at a point near k = (0.5, 0.42, 0), is weak: its Kane energy 2|p|²/m is 0.11 eV, as a mean over polarisations. Several states lie at each end, and the Kane energy is summed over those at one end. No transition at that point up to 3.0 eV higher has a mean Kane energy of 1 eV. But absorption is strong just above that gap, so the transition across the least direct gap doesn't describe the edge.", "The polarisations' onsets lie close together: their spread, from where one reaches 1 per μm to where all do, is 0.02 eV.", "Up to 11 eV, the mean ε₂, smoothed by 0.1 eV, has 6 peaks, of which the lowest in energy and the most prominent are 2.5 at 4.7 eV, 1.1 at 5.7 eV, 2.5 at 7.9 eV and 1.5 at 8.6 eV.", "The remaining notes are on the crystal's structure and ground state.", "Its volume ends 5% smaller than in the measured structure from which it began. The calculation leaves out thermal and zero-point expansion."]}, "run_times": {"this_property": ["HSE06 single point with band energies (72 atoms, 12 k-points, bands at 8 k-points): 47 s on 32 vCPUs (Intel Xeon).", "r²SCAN+rVV10 single point with independent-particle optics (72 atoms, 32 k-points, 16-point k-mesh for the optics, 281 bands, k·p interpolation between the k-points): 59 s on 16 vCPUs (AMD EPYC).", "r²SCAN+rVV10 single point with independent-particle optics (72 atoms, 32 k-points, 1 k-point for the optics, 99 empty bands): 53 s on 16 vCPUs (AMD EPYC).", "Together these used 55 vCPU-minutes."]}}